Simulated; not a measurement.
{"formula": "ZrSnGe2O7", "space_group": "C2", "property": "relaxed structure and formation energy", "method": {"name": "r²SCAN", "program": "dft", "known_error": "On oxides and halides in our tests, it missed measured formation enthalpies by 0.07 eV per atom and volumes by 1% on average. Its competing phases and elements may have used any of our builds. Put on one zero, their energies agreed within 0.13 meV per atom in nine of ten, but about one magnetic run in fifty ended in another state."}, "notes": ["A learned potential took the relaxation's first steps, and DFT finished it. No distortion of lower symmetry was looked for, except any that an order of spins or orbitals brings, so the crystal may be unstable against one.", "The values with spin–orbit coupling rest on a further run, with no atom moved. All the others leave it out.", "The hull is built from a list of measured and predicted phases of these elements, in the same method. Most of those were relaxed by a learned potential and then loosely by DFT, which in a few left the potential's cell as it was.", "In our tests the cohesive energies of 22 transition metals missed by 0.4 eV per atom on average, and a compound carries its elements' errors in proportion.", "A label such as O1 counts that element's sites, in the structure's order.", "Our list of phases has no other structure of this formula, so none was compared.", "The gap in r²SCAN is typically 20 to 30% too narrow, by our tests."], "structure": {"cell": {"a": 7.2, "b": 8.723, "c": 4.869, "beta": 100.3}, "sites": [["Zr", "2a", 0, 0, 0], ["Sn", "2a", 0, 0.4004, 0], ["Ge", "4c", 0.2196, 0.6837, 0.432], ["O", "2b", 0, 0.6179, 0.5], ["O", "4c", 0.1255, 0.1995, 0.2478], ["O", "4c", 0.1892, 0.849, 0.2248], ["O", "4c", 0.1984, 0.0336, 0.7517]], "relaxed_in": "r²SCAN", "before_relaxation": {"source": "a calculated one from the Open Quantum Materials Database", "space_group": "C2", "cell": {"a": 7.136, "b": 8.723, "c": 4.884, "beta": 100.41}, "sites": [["Zr", "2a", 0, 0, 0], ["Sn", "2a", 0, 0.4071, 0], ["Ge", "4c", 0.2213, 0.6837, 0.4328], ["O", "2b", 0, 0.6131, 0.5], ["O", "4c", 0.1224, 0.1997, 0.2479], ["O", "4c", 0.1913, 0.8493, 0.2257], ["O", "4c", 0.2023, 0.0302, 0.7525]]}}, "values": {"formation_energy_eV_per_atom": -2.192, "energy_above_hull_meV_per_atom": 94, "cohesive_energy_eV_per_atom": 5.52, "band_gap_eV": 3.34, "gap_is_direct": false, "least_direct_gap_eV": 3.41, "density_g_per_cm3": 5.16, "volume_Å3_per_atom": 13.68, "magnetic_order": "none", "formation_energy_with_spin_orbit_eV_per_atom": -2.188, "band_gap_with_spin_orbit_eV": 3.3, "least_direct_gap_with_spin_orbit_eV": 3.37, "dimensions_of_bonding": 3, "is_polar": true, "nearest_neighbours_Å": {"Ge–O": 1.75, "Zr–O": 2.05, "Sn–O": 2.23}, "neighbours": {"Zr": "6 O (2 at 2.05, 2 at 2.06 and 2 at 2.22 Å) [ZrO₆ octahedron, angles 77 to 104°]", "Sn": "6 O (2 at 2.23, 2 at 2.57 and 2 at 2.70 Å, the nearest two 76° apart) [2 more O at 3.09 Å]", "Ge": "4 O (3 at 1.75 and 1 at 1.77 Å) [GeO₄ tetrahedron, angles 104 to 116°]", "O1": "2 Ge at 1.77 Å (142° apart)", "O2": "1 Ge at 1.75 Å, 1 Zr at 2.22 Å and 1 Sn at 2.23 Å", "O3 and O4": "1 Ge at 1.75 Å, 1 Zr at 2.05 to 2.06 Å (Ge–O–Zr 138 to 147°) and 1 Sn at 2.57 to 2.70 Å"}, "shortest_distances_of_other_pairs_Å": {"Ge–Ge": 3.35, "Sn–Ge": 3.44, "Zr–Sn": 3.49, "Zr–Ge": 3.51}, "lowest_mixture_of_other_formulas": [{"formula": "ZrGeO4", "space_group": "I4_1/a", "share_of_atoms": 0.545, "formation_energy_eV_per_atom": -2.801, "structure_is_from": "the Materials Project"}, {"formula": "SnO2", "space_group": "P4_2/mnm", "share_of_atoms": 0.273, "formation_energy_eV_per_atom": -1.869, "structure_is_from": "the Materials Project"}, {"formula": "GeO2", "space_group": "P4_2/mnm", "share_of_atoms": 0.136, "formation_energy_eV_per_atom": -1.818, "structure_is_from": "the Materials Project"}, {"formula": "Ge", "share_of_atoms": 0.045}], "energy_above_that_mixture_meV_per_atom": 94}, "notes_on_the_results": {"notes": ["Through its 6 O, Zr shares edges with 3 Sn, and corners with 6 Ge. Through its 6 O, Sn shares edges with 3 Zr, and corners with 6 Ge. Through its 4 O, Ge shares corners with 3 Zr, 3 Sn and 1 Ge (Ge–O–Ge 142°).", "The formation energy is relative to ω-Zr (lower in r²SCAN than its usual form), grey Sn, diamond Ge and O₂ molecules.", "No moments survive from a start with parallel spins.", "The band gap is indirect, from a point near k = (0.48, 0, 0.23) to the zone-boundary point k = (0.5, 0.5, −0.5). The least direct gap lies at the zone-boundary point k = (0, 0, 0.5). Here k is in the reciprocal axes of the conventional cell."]}, "run_times": {"relaxation_and_ground_state": ["The learned potential PET-MAD, first guess at the structure, which DFT may not use (11 atoms): 12 s on 4 vCPUs (Intel Xeon).", "r²SCAN single point, 3 runs (11 atoms): from 8 s (48 k-points) to 21 s (288 k-points) on 4 vCPUs (AMD EPYC), summing to 43 s.", "r²SCAN relaxation (11 atoms, 64 k-points, 6 steps): 17 s on 4 vCPUs (AMD EPYC).", "r²SCAN single point with band energies (11 atoms, 64 k-points, bands at 132 k-points): 16 s on 16 vCPUs (AMD EPYC).", "r²SCAN single point with band energies, 2 runs (11 atoms, 64 k-points): 12 s (bands at 60 k-points) and 12 s (bands at 27 k-points) on 4 vCPUs (AMD EPYC).", "r²SCAN+SOC single point with band energies (11 atoms, 48 k-points, bands at 12 k-points): 11 s on 16 vCPUs (AMD EPYC).", "Together these used 14 vCPU-minutes."]}}